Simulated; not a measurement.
{"formula": "LuFe2O4", "space_group": "C2/m", "property": "magnetic moments under pressure", "method": {"name": "r²SCAN+U (U = 2.5 eV on Fe), from cells of slightly less and more volume with the shape and atoms relaxed, at 0 K", "program": "dft", "known_error": "In our tests of r²SCAN on three strongly magnetic metals, the net moment's fall with pressure was within 12% of the measured one in two of them, but three times too small in YFe₂, and in 29 crystals whose d ln m/d ln V was 1 or more, another meta-GGA found no magnetic order in half, and typically differed by a factor of two in the rest."}, "notes": ["The remaining notes are on the crystal's structure and ground state.", "r²SCAN+U can choose the wrong magnetic order, or give one to a crystal that really has none.", "With a U, an order of the d orbitals can distort a crystal far more than it really does."], "caution": "The crystal's structure or ground state is in some doubt; see the notes after the results.", "values": {"log_moment_slope_with_log_volume": 0.07, "hydrostatic_bulk_modulus_GPa": 167}, "measured": ["Measured: bulk modulus 132 GPa (powder, 298 K, synchrotron XRD in a diamond anvil cell).", "Measured: bulk modulus 132 GPa (M1 monoclinic C2/m, powder, 298 K, B0' fixed at 4, synchrotron XRD)."], "structure": {"cell": {"a": 5.972, "b": 3.451, "c": 8.577, "beta": 103}, "sites": [["Lu", "2a", 0, 0, 0], ["Fe", "4i", 0.2152, 0, 0.6418], ["O", "4i", 0.1294, 0, 0.3851], ["O", "4i", 0.2938, 0, 0.877]], "relaxed_in": "r²SCAN+U (U = 2.5 eV on Fe)", "starting_structure": "a calculated one from the Materials Project"}, "ground_state": {"method": "r²SCAN+U", "program": "dft", "energy_above_hull_meV_per_atom": 52, "magnetic_order": "antiferromagnetic"}, "notes_on_the_results": {"notes": ["With 2% less and more volume (steps of 0.02 in ln V), and the shape and atoms relaxed, in the same magnetic order, the pressure changes by +3.47 and −3.21 GPa, which is a bulk modulus of 167 GPa. Each 1% of volume changes a by 0.29%, b by 0.31% and c by 0.40%, and the angles too.", "The integral of the spin density's size, which is 1.23 μB per atom, changes by −0.15% when squeezed and by +0.15% when stretched, so d ln m/d ln V is 0.07.", "The remaining notes are on the crystal's structure and ground state.", "The crystal's structure is within 0.1 Å of space group R-3m.", "The crystal's relaxation began in space group R-3m with 7 atoms in the primitive cell, and didn't keep that symmetry.", "Another structure of this formula, one from the Materials Project in space group P-1, lies 31 meV per atom below the crystal.", "The lowest calculated mixture of competing phases rests on the fitted energy of Fe, with which that metal's compounds are usually off by 0.1 eV for each of its atoms, and seldom by over 0.3. Alloys and other metal-rich compounds of Fe are left out in r²SCAN+U, and one of them might lower the mixture.", "The crystal comes out as a metal with its U, which suits insulators: a U favours moments, and an order of charges or orbitals that would open a gap can be missed."]}, "run_times": {"this_property": ["r²SCAN+U relaxation in a fixed cell, 9 runs (14 atoms, 540 k-points, spin-polarised): from 38 s (2 steps) to 4.9 min (5 steps) on 16 vCPUs, summing to 23 min."]}}